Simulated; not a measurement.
{"fragment": "P", "formula": "P", "face": "IrSi(011)", "about": "Part of a network of reactions for the thermal atomic layer deposition of IrSi on itself. The slab was cut from the crystal at rev-vdW-DF2's lattice (a = 5.556, b = 3.295, c = 6.265 Å), and is 7.4 Å thick, with its lowest 50% of atoms held and Si outermost. In rev-vdW-DF2 it had the lowest surface energy, by only 1 to 3%, of 38 endings of 9 low-index faces that aren't polar, each in its smallest cell, at chemical potentials midway between those of the film's equilibria with its two neighbouring solids. In rev-vdW-DF2's tests of this slab with Cl, CO and an adatom, a finer k-mesh than the energies' moved an energy of adsorption by up to 0.03 eV (1.6%), and more held layers by 0.07 eV (4.1%), where the percentages are of those energies' mean size.", "method": "Plane-wave PAW DFT. rev-vdW-DF2 made the structures and vibrations, from starts that learned potentials proposed, and r²SCAN+rVV10, optB88-vdW and RPBE are single points on those structures. optB88-vdW is close kin to rev-vdW-DF2, so their agreement shows little, and RPBE has no dispersion, so it binds large fragments too weakly. A star marks what is adsorbed. Each fragment is alone in its cell on a clean face, where a film that grows is crowded and rough. Energies are electronic, with no zero-point energy unless they say so. The slab is Ir48Si48, with its lowest 48 atoms held, in a cell of 1.57 nm² by 22.5 Å, with a dipole correction. Its k-mesh is 2×2 shifted for structures and 2×2 shifted for energies, which are extrapolated from a Gaussian smearing of 0.2 eV. Each energy had a search for lower electronic states. rev-vdW-DF2's also tested for a magnet, and the other methods have spin only where it found one. Free molecules and solids were relaxed in rev-vdW-DF2 too, in cells and meshes of their own, and each method has one cutoff for them and the slab. Atoms count as bonded within 1.22 times the sum of their covalent radii plus 0.1 Å, and hollows of different stacking aren't told apart. Wavenumbers are with the slab held still, so by the reduced mass the stretch of a bond to one of its atoms is too low, by up to about half where that atom is much the lighter.", "search": "The learned potential PET-MAD relaxed 32 starts, which were made by docking it at random sites. Another learned potential relaxed 48 more starts. DFT relaxed 4 of the proposed structures.", "known_errors": ["Against 9 binding energies of H, O and small molecules on Ru, Rh and Ir, derived from measurements, the mean absolute error was 0.33 eV (29% of the mean size) in rev-vdW-DF2, 0.49 (43%) in r²SCAN+rVV10, 0.33 (29%) in optB88-vdW and 0.29 (25%) in RPBE. In rev-vdW-DF2, all of them were too strong. RPBE's error is mostly that of NH₃ and two alkanes, which it binds too weakly or not at all. In rev-vdW-DF2, 7 differences between them of over 0.2 eV (0.61 on average) were 25% off, and 100% had the right sign. So rev-vdW-DF2 missed our pass mark (0.2 eV and 25%, with differences under 50% off and 85% right in sign). Trends between faces are barely tested. No measured case had a halogen, a precursor or a large ligand, or was on Mo or a compound.", "No measured case had B, Si, P, a bare cluster or a C–C scission, and the error in an energy of formation grows with each atom.", "A random 75 early fragments were searched again, about three times as hard and from another seed. In rev-vdW-DF2 that found a state over 0.1 eV lower (3% of a mean formation energy) in 6 of them, by at most 0.8 eV. The larger ones among them had had about 50 to 65 starts on PET-MAD, where later ones have 112."], "formation_energy_eV": {"reaction": "PH3(g) → P* + 1.5 H2(g)", "rev-vdW-DF2": -0.79, "r²SCAN+rVV10": -1.0, "optB88-vdW": -0.62, "RPBE": -0.48, "range": "0.52 eV, 72% of their mean size (0.38 eV without RPBE)", "signs": "agree"}, "in_rev-vdW-DF2": {"bonded": "P to 2 Ir and 2 Si", "bonds_to_the_slab_Å": {"P1–Si(s)": [2.25, 2.32], "P1–Ir(s)": [2.49, 2.61]}, "bader_charge_e": -0.55, "work_function_eV": {"clean": 4.95, "with_it": 4.96}, "d_band_centre_of_the_bonded_atoms_when_clean_eV": -2.11, "largest_move_of_a_slab_atom_Å": 0.18, "wavenumbers_cm-1": "127 243 315", "poses_and_their_eV_above_it_on_the_structures_mesh": [["P to 2 Ir and 2 Si", 0.0], ["P to 2 Ir and 1 Si", 0.03], ["P to 3 Ir and 2 Si", 0.06]], "structure_Å": "P1 0.00 0.00 1.35; Ir(s) -0.76 0.78 -0.89; Ir(s) 1.24 -1.16 -0.64; Si(s) -1.08 -1.52 0.09; Si(s) 1.54 1.17 0.06"}, "run_times": ["a search for a fragment's poses with the learned potential PET-MAD (97 atoms): 58 s on 16 vCPUs (AMD EPYC).", "relaxations with a learned potential, and not DFT (97 atoms): 3 s on one shared H100.", "rev-vdW-DF2 relaxation of a slab, 5 runs (96 to 97 atoms): 55 to 371 s each on 16 vCPUs (AMD EPYC, Intel Xeon).", "rev-vdW-DF2 single point on a slab, with a search for lower electronic states, 4 runs (96 to 97 atoms): 24 to 452 s each on 16 vCPUs (AMD EPYC, Intel Xeon).", "r²SCAN+rVV10 single point on a slab, with a search for lower electronic states, 2 runs (96 to 97 atoms): 126 to 297 s each on 16 vCPUs (AMD EPYC, Intel Xeon).", "optB88-vdW single point on a slab, with a search for lower electronic states, 2 runs (96 to 97 atoms): 24 to 122 s each on 16 vCPUs (AMD EPYC, Intel Xeon).", "RPBE single point on a slab, with a search for lower electronic states, 2 runs (96 to 97 atoms): 22 to 31 s each on 16 vCPUs (AMD EPYC).", "rev-vdW-DF2 force constants of an adsorbate by finite differences in the DFT code (97 atoms): 118 s on 16 vCPUs (AMD EPYC)."]}